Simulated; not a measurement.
{"formula": "CeUVO6", "space_group": "P-31c", "property": "effective masses", "method": {"name": "r²SCAN+U without spin–orbit coupling or phonons, as the bare bands' conductivity masses, averaged over each edge's carriers at 300 K", "program": "The DFT code and BoltzTraP2 26.3.1"}, "notes": ["A carrier's mass is the harmonic mean over directions.", "The distance to the next band is the least at one k-point, among the states within 0.1 eV of the edge.", "A density-of-states mass is that of one band with both spins which would hold as many carriers.", "The moments are held in their order, which a real crystal may have lost at 300 K. Another order, even of nearly the same energy, can halve or double a heavy mass.", "Values are capped at 50 mₑ. A heavier mass is only rough, and the interpolation's noise can make it far too light.", "These masses can depend strongly on the U, and with the same U two codes differed by a quarter in one of our tests. Real carriers in such a crystal may hop as small polarons, which are left out.", "In reality an actinide's 5f bands are much changed by spin–orbit coupling and by correlation, which are left out, so the figures for any edge that is made of them are only a rough guide.", "The remaining notes are on the crystal's structure and ground state.", "The ground state's two gaps alone don't show whether spin–orbit coupling has inverted the bands.", "In our tests on oxides, the gap in r²SCAN with a U missed measured ones by 0.5 eV on average, and was about as often too wide as too narrow.", "r²SCAN+U can choose the wrong magnetic order, or give one to a crystal that really has none."], "caution": "Some of these results are doubtful; see the notes after them.", "values": {"electron_mass_mₑ": 31, "electron_masses_by_direction_mₑ": {"in the ab plane": 26, "along c": "over 50"}, "electron_density_of_states_mass_mₑ": 10, "effective_density_of_conduction_states_at_300_K_per_cm3": 8.1e+20, "conduction_bottom_at": "Γ", "distance_to_the_next_conduction_band_of_its_spin_eV": 0.0, "distance_to_the_conduction_bottom_of_the_other_spin_eV": 0.16, "hole_mass_mₑ": "over 50", "hole_masses_by_direction_mₑ": {"in the ab plane": "over 50", "along c": "over 50"}, "hole_density_of_states_mass_mₑ": 31, "effective_density_of_valence_states_at_300_K_per_cm3": 4.4e+21, "valence_top_at": "Γ", "distance_to_the_next_valence_band_of_its_spin_eV": 0.0, "distance_to_the_valence_top_of_the_other_spin_eV": 2.36}, "structure": {"cell": {"a": 5.404, "c": 10.215}, "sites": [["Ce", "2b", 0, 0, 0], ["U", "2c", "1/3", "2/3", 0.25], ["V", "2d", "2/3", "1/3", 0.25], ["O", "12i", 0.0094, 0.3628, 0.6428]], "relaxed_in": "r²SCAN+U (U = 1 eV on Ce, 1 eV on uranium and 1 eV on V)", "starting_structure": "a calculated one from the Alexandria database"}, "ground_state": {"method": "r²SCAN+U", "program": "dft", "energy_above_hull_meV_per_atom": 147, "magnetic_order": "ferromagnetic"}, "notes_on_the_results": {"notes": ["Electrons, whose edge lies at Γ: 25.7 mₑ in the ab plane and 51 along c, with a harmonic mean of 30.8. Their density-of-states mass, that of one band with both spins which would hold as many carriers as all their valleys do, is 10.2 mₑ. At the edge's own wavevector, the next band of its spin lies 0.05 eV higher. Among the states within 0.1 eV of the edge, that vertical distance falls to zero. The other spin's edge lies about 0.16 eV higher.", "Holes, whose edge lies at Γ: 930 mₑ in the ab plane and 340 along c, with a harmonic mean of 590. Their density-of-states mass, that of one band with both spins which would hold as many carriers as all their valleys do, is 31.4 mₑ. At the edge's own wavevector, the next band of its spin lies 0.01 eV lower. Among the states within 0.1 eV of the edge, that vertical distance falls to zero. The other spin's edge lies about 2.36 eV lower.", "The gap of these bands, 0.11 eV, is well under HSE06's, 2.02, but HSE06 can overstate the gaps of such compounds, so either may be the nearer.", "The real crystal may be a metal, without these band edges.", "The conduction band may be cerium's 4f, which r²SCAN misplaces."], "on_the_method": {"known_error": "We have no test on magnets or on bands as narrow as its electrons' and holes', whose masses depend strongly on the functional and the U, and whose real carriers often hop as small polarons."}}, "run_times": {"this_property": ["r²SCAN+U single point with band energies, 4 runs (18 atoms, 196 k-points, spin-polarised): from 19 s (bands at 24 k-points) to 2.2 min (bands at 320 k-points) on 16 vCPUs, summing to 4.1 min.", "BoltzTraP2, band interpolation and Boltzmann transport (18 atoms, 8 bands, 35 irreducible k-points): 3 s on 4 vCPUs (AMD EPYC).", "Together these used 65 vCPU-minutes."]}}